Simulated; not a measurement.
{"formula": "La6CSe5", "space_group": "C2/m", "property": "electric field gradients and quadrupole couplings", "method": {"name": "r²SCAN+rVV10", "program": "dft", "known_error": "In our tests on 74 crystals, 83 quadrupole couplings of various elements lay typically 10% from the measured ones, and within 25% four times in five, though small ones can be far off."}, "notes": ["The gradients are for atoms at rest. Vzz is the tensor's principal value of largest size. A coupling is the size of eQVzz/h, for the isotope's tabulated quadrupole moment Q (Stone, IAEA, INDC(NDS)-0833, 2021). A site's number counts its element's sites in the structure's order."], "caution": "Some of these results are doubtful; see the notes after them.", "structure": {"cell": {"a": 7.361, "b": 12.724, "c": 7.343, "beta": 109.49}, "sites": [["La", "4i", 0.2259, 0, 0.7669], ["La", "8j", 0.2279, 0.1519, 0.2287], ["C", "2a", 0, 0, 0], ["Se", "2d", 0, 0.5, 0.5], ["Se", "4g", 0, 0.3343, 0], ["Se", "4h", 0, 0.1747, 0.5]], "relaxed_in": "r²SCAN+rVV10", "starting_structure": "a guess, made by putting other elements into another crystal's structure, and relaxing or resizing it with learned potentials"}, "values": {"sites": {"La1": {"Vzz_1e21_V_per_m2": -3.85, "asymmetry": 0.22, "Vzz_axis": "towards a neighbouring C", "isotope": "139La", "quadrupole_coupling_size_MHz": 19.2, "highest_NQR_line_MHz": 4.09}, "La2": {"Vzz_1e21_V_per_m2": -4.42, "asymmetry": 0.15, "Vzz_axis": "towards a neighbouring C", "isotope": "139La", "quadrupole_coupling_size_MHz": 22.0, "highest_NQR_line_MHz": 4.71}, "C": {"Vzz_1e21_V_per_m2": 0.12, "asymmetry": 0.27}, "Se1": {"Vzz_1e21_V_per_m2": 5.32, "asymmetry": 0.34}, "Se2": {"Vzz_1e21_V_per_m2": -0.65, "asymmetry": 0.14}, "Se3": {"Vzz_1e21_V_per_m2": -2.55, "asymmetry": 0.24}}}, "ground_state": {"method": "r²SCAN+rVV10", "program": "dft", "energy_above_hull_meV_per_atom": 0, "magnetic_order": "none"}, "notes_on_the_results": {"notes": ["At C, Se1, Se2 and Se3, a coarser mesh of k-points may change the gradient by up to a quarter, or by 0.04 × 10²¹ V/m² where it is small."]}, "run_times": {"this_property": ["r²SCAN+rVV10 single point with electric field gradients, 2 runs (12 atoms): 22 s (288 k-points) and 30 s (576 k-points) on 16 vCPUs (AMD EPYC)."]}}